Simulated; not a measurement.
{"formula": "Rb2O", "space_group": "Fm-3m", "property": "relaxed structure and ground state", "method": {"name": "r²SCAN+rVV10", "program": "dft", "in_general": "The crystal is relaxed with density functional theory in a plane-wave PAW code, using r²SCAN+rVV10, with spin. That is r²SCAN, a meta-GGA functional, with the nonlocal rVV10 term for dispersion forces. DFT starts from a learned potential's guess (PET-MAD or PET-OMat) where that lies near the starting structure, and from the starting structure too where the guess goes far. A few collinear magnetic orders are tried wherever a moment survives, and the relaxation keeps the starting symmetry unless such an order lowers it. All this is at 0 K, for perfectly ordered crystals, without zero-point energy, spin–orbit coupling or a Hubbard U."}, "structure": {"cell": {"a": 6.691}, "sites": [["Rb", "8c", 0.25, 0.25, 0.25], ["O", "4a", 0, 0, 0]], "relaxed_in": "r²SCAN+rVV10", "starting_structure": "a measured one from the Crystallography Open Database", "before_relaxation": {"space_group": "Fm-3m", "cell": {"a": 6.74}, "sites": [["Rb", "8c", 0.25, 0.25, 0.25], ["O", "4a", 0, 0, 0]]}}, "values": {"volume_Å3_per_atom": 24.97, "density_g_per_cm3": 4.14, "formation_energy_eV_per_atom": -1.123, "cohesive_energy_eV_per_atom": 2.63, "band_gap_eV": 1.79, "least_direct_gap_eV": 2.5, "magnetic_order": "none"}, "measured": ["Measured at an unlisted temperature: a = 6.740 Å (Wyckoff, Crystal Structures, volume 1, 1963; COD 9009067). The relaxed volume is 2.2% smaller."], "notes_on_the_results": {"notes": ["Relaxed Rb₂O: space group Fm-3m, 3 atoms in the primitive cell, 24.97 Å³ per atom, 4.14 g/cm³", "Neighbours: Rb has 4 O at 2.90 Å [RbO₄ tetrahedron]. O has 8 Rb at 2.90 Å [ORb₈ cube]. The shortest Rb–Rb distance is 3.35 Å.", "Formation energy: −1.123 eV per atom, from bcc Rb (space group Im-3m) and O₂ molecules.", "Cohesive energy: 2.63 eV per atom, from free atoms. The elements' own are Rb 0.83, O 2.85.", "Magnetism: no moments survive from a start with parallel spins.", "Band gap (r²SCAN+rVV10): 1.79 eV, indirect, from X to Γ. The least direct gap is 2.50 eV, at Γ."]}, "run_times": {"this_calculation": ["r²SCAN+rVV10 single point, 2 runs (3 atoms): 2 s (8×8×8 k-mesh) and 4 s (5×5×5 k-mesh, spin-polarised) on 4 vCPUs (AMD EPYC).", "r²SCAN+rVV10 relaxation (3 atoms, 5×5×5 k-mesh, 6 steps): 4 s on 4 vCPUs (AMD EPYC).", "r²SCAN+rVV10 single point with band energies, 2 runs (3 atoms, 5×5×5 k-mesh): 3 s (bands at 11 k-points) and 6 s (bands at 47 k-points) on 4 vCPUs.", "Together these used 76 vCPU-seconds."]}}